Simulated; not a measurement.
{"stack_from_the_bottom_up": "RhAl(110) | Si-terminated NiSi2(111)", "subject": "The electrical resistance and the adhesion of a clean, sharp join of two conductors, as at the floor of a via in a chip's wiring.", "series": ["Sharp joins with RhAl(110) (what changes is the other conductor, and with it the match of the lattices)", "Sharp joins with Si-terminated NiSi2(111) (what changes is the other conductor, and with it the match of the lattices)"], "method": {"structure": "Plane-wave PAW r²SCAN in our DFT code, at 0 K, with a smooth cutoff centred on 480 eV and no spin–orbit coupling. The slab has 176 atoms and 100 Å², with vacuum beyond it and a dipole correction. Its crystals share one plane lattice, at which each bulk was relaxed along the normal. Each lead's outer planes keep that bulk's spacing, and the upper ones move as one block. The rest was relaxed with 8 k-points in the plane and 0.2 eV of Gaussian smearing, without spin.", "search": "The learned potentials PET-MAD-XS and PET-MAD proposed forms, in 360 relaxations and short anneals. Those varied each crystal's translation and twin, and the number of each lead's atoms at its face (by whole formula units), which come from or go to its bulk. 2 of 2 independent searches ended within 0.01 J/m² of PET-MAD's lowest. r²SCAN relaxed 7 forms, and the lowest that kept both leads' crystals whole is given, whose start PET-MAD had put 0.03 J/m² over its own. The faces, their terminations and orientation, and the repeat were chosen, and not searched. The interfaces were kept sharp, so mixing and reaction weren't tried.", "resistance": "Landauer transmission at zero bias between two semi-infinite perfect crystals, from plane-wave PAW DFT in our DFT code, in r²SCAN, PBEsol and LAK (the meta-GGA of Lebeda, Aschebrock and Kümmel), all on one structure. The junction's potential comes from a slab of 328 atoms, with about 15 Å or more of each crystal, k-points that span 38 Å or more, a Gaussian smearing of 0.1 eV and no search for lower electronic states. Each crystal's potential comes from a bulk run of its own. The plane waves fade out smoothly around 480 eV in r²SCAN, 360 eV in PBEsol and 570 eV in LAK. The conductance per area, G, is averaged over the electrons' energies at 300 K, with the atoms at rest, and is summed over 52 inequivalent k-points in r²SCAN, on a fixed mesh of 10×10. With G₁ and G₂ the perfect crystals' ballistic conductances, the specific resistance is 1/G − (1/G₁ + 1/G₂)/2, a formula that takes the arriving electrons' directions to be randomised. 1 fΩ m² is 10⁻¹⁵ Ω m².", "adhesion": "The work of adhesion parts two materials. A bare lead is left with a perfect, pure face, for which any atoms come from or go to its bulk. Each half keeps the stack's plane lattice, and was shaken and relaxed by r²SCAN, with no search for reconstructions. The energies are single points with 18 k-points and 0.15 eV of smearing, extrapolated to none, each with a search for lower electronic states, which tries other magnetic orders in r²SCAN only. PBEsol and RPBE use r²SCAN's structures, scaled evenly to their own mean volume of the two leads."}, "checks_and_errors": {"resistance": "This method missed its lab check. On sharp joins of 27 pairs of elemental metals, the main method differed from the resistances measured in cold, mostly sputtered multilayers by a factor of 1.8 on average, with 16 too high, and several off by over threefold. A magnet counted by a quarter of the sum of its two spins' resistances. Without the 4 pairs that mix most in those samples the mean factor was 1.6. Where two pairs' measurements differ by over 75%, it ordered them rightly 83% of the time. Through a layer of h-BN it was many orders of magnitude under the one measurement, whose transferred sheet may not have been in clean contact. We found no usable measurement for a conducting liner, a residue or a compound's join. As a second code, SIESTA with TBtrans repeated 88 of our smaller junctions in PBEsol, on the same structures and by the same formula. Of those, 53 had a liner or residue, and 81 were drawn at random. It gave no result on 2 more. It hadn't finished 2 more. Our DFT code's whole resistance differed from SIESTA's by a median 1.9%, and by at most 17%.", "adhesion": "Works of adhesion missed our lab check, on 12 similar pairs, nearly all with Cu. Clean cells at 0 K differed from the measurements, most of which were made hot, by 99% of their size on average (10 too high).", "our_tests_of_these_stacks": "In 12 stacks, longer leads with refined k-points moved the resistance by under 4%, but by 9% through graphene. In eight, denser k-points moved the work by under 1%. Relaxing 4 Å more of each lead moved the work by up to 3%, and the resistance by up to 4% in six joins and by 5, 9 and 21% through three crystalline films. In 12 joins drawn at random, a search of twice the effort from another seed found a form over 0.01 J/m² lower once, by 0.02 J/m². Another orientation can change both values far more. ", "limits": "A real join is often rough, mixed or contaminated. A small repeat has no widely spaced misfit dislocations, and fixes the crystals' orientation and strain."}, "layers_in_r²SCAN": {"lower RhAl": {"crystal": "CsCl type", "surface_cells": 8, "principal_strains_in_the_plane_percent": [1.4, -1.3], "strain_along_the_normal_percent": 0.0}, "upper NiSi2": {"crystal": "fluorite", "surface_cells": 8, "principal_strains_in_the_plane_percent": [1.3, -1.4], "strain_along_the_normal_percent": 0.0, "least_angle_between_its_closest_rows_and_those_of_the_crystal_below_deg": 9}, "atoms_added_to_the_lower_and_the_upper_lead's_perfect_face": [0, 0]}, "resistance": {"by_method": {"r²SCAN": {"specific_resistance_fOhm_m2": 4.41, "conductance_per_fOhm_m2": 0.1541, "perfect_crystal's_ballistic_conductance_per_fOhm_m2": {"lower RhAl": 0.414, "upper NiSi2": 0.571}, "percent_of_channels_reflected": {"lower RhAl": 62.8, "upper NiSi2": 73.0}, "percent_that_must_reflect_for_want_of_a_channel_at_the_same_wavevector_of_this_cell": {"lower RhAl": 2.0, "upper NiSi2": 29.0}, "change_in_the_resistance_on_every_other_k_point_percent": -1.8}, "PBEsol": {"specific_resistance_fOhm_m2": 3.99, "conductance_per_fOhm_m2": 0.1669, "perfect_crystal's_ballistic_conductance_per_fOhm_m2": {"lower RhAl": 0.425, "upper NiSi2": 0.605}, "percent_of_channels_reflected": {"lower RhAl": 60.7, "upper NiSi2": 72.4}, "percent_that_must_reflect_for_want_of_a_channel_at_the_same_wavevector_of_this_cell": {"lower RhAl": 2.0, "upper NiSi2": 31.0}, "change_in_the_resistance_on_every_other_k_point_percent": -0.1}, "LAK": {"specific_resistance_fOhm_m2": 4.81, "conductance_per_fOhm_m2": 0.1436, "perfect_crystal's_ballistic_conductance_per_fOhm_m2": {"lower RhAl": 0.402, "upper NiSi2": 0.548}, "percent_of_channels_reflected": {"lower RhAl": 64.3, "upper NiSi2": 73.8}, "percent_that_must_reflect_for_want_of_a_channel_at_the_same_wavevector_of_this_cell": {"lower RhAl": 2.0, "upper NiSi2": 28.0}, "change_in_the_resistance_on_every_other_k_point_percent": -3.4}}, "range_across_methods_as_percent_of_their_mean": 18.6, "what_it_adds_to_a_via_of_10_by_10_nm_in_r²SCAN_ohm": 44.1, "specific_resistance_if_the_join_scattered_every_electron_at_random_from_r²SCAN's_leads_fOhm_m2": 2.08}, "adhesion": {"lower RhAl | upper NiSi2": {"work_of_adhesion_J_m2": {"r²SCAN": 2.25, "PBEsol": 2.45, "RPBE": 1.79}, "work_functions_of_the_parted_faces_in_r²SCAN_eV": {"lower half": 4.93, "upper half": 4.64}}}, "bonds_and_charges_in_r²SCAN": {"lower RhAl | upper NiSi2": {"spacing_of_the_two_first_layers_A": 2.08, "their_ranges_of_heights_A": [0.45, 0.14], "pairs_of_the_two_materials": {"Al-Si": {"shortest_A": 2.41, "within_2.78_A": {"per_nm2": 7.0, "mean_A": 2.58}}, "Al-Ni": {"shortest_A": 2.77, "within_3.01_A": {"per_nm2": 1.0, "mean_A": 2.77}}, "Rh-Si": {"shortest_A": 2.3, "within_3.04_A": {"per_nm2": 11.9, "mean_A": 2.56}}, "Rh-Ni": {"shortest_A": 2.72, "within_3.26_A": {"per_nm2": 6.0, "mean_A": 2.97}}}, "atoms_at_the_interface": {"lower RhAl": {"Al": {"atoms": 8, "mean_bader_charge_e": 2.01}, "Rh": {"atoms": 8, "mean_bader_charge_e": -1.87}}, "upper NiSi2": {"Si": {"atoms": 8, "mean_bader_charge_e": 0.24}}}}, "the leads' deeper relaxed planes": {"lower RhAl": {"Al": {"atoms": 16, "mean_bader_charge_e": 2.14}, "Rh": {"atoms": 16, "mean_bader_charge_e": -2.14}}, "upper NiSi2": {"Si": {"atoms": 24, "mean_bader_charge_e": 0.52}, "Ni": {"atoms": 8, "mean_bader_charge_e": -0.99}}}, "net_bader_charge_e_per_nm2": {"lower RhAl": 0.9, "upper NiSi2": -0.9}}, "structure": {"about": "The relaxed slab. Its first 32 atoms and its next 48 are perfect crystal, which the lower and the upper lead continue.", "cell_A": [[9.9776, 0.0, 0.0], [-1.6178, 10.0668, 0.0], [0.0, 0.0, 35.0]], "atoms_A": [["Al", 6.877, 3.775, 8.606], ["Al", -1.213, 7.55, 8.606], ["Al", 2.292, 1.258, 8.606], ["Al", 4.18, 5.033, 8.606], ["Al", 6.068, 8.808, 8.606], ["Al", -0.404, 2.517, 8.606], ["Al", 1.483, 6.292, 8.606], ["Al", 4.989, 0.0, 8.606], ["Rh", 4.584, 2.517, 8.606], ["Rh", 6.472, 6.292, 8.606], ["Rh", 0.0, 0.0, 8.606], ["Rh", 1.888, 3.775, 8.606], ["Rh", 3.775, 7.55, 8.606], ["Rh", 7.281, 1.258, 8.606], ["Rh", -0.809, 5.033, 8.606], ["Rh", 1.079, 8.808, 8.606], ["Al", 5.933, 1.888, 6.5], ["Al", 7.82, 5.663, 6.5], ["Al", -0.27, 9.438, 6.5], ["Al", 3.236, 3.146, 6.5], ["Al", 5.124, 6.921, 6.5], ["Al", 8.629, 0.629, 6.5], ["Al", 0.539, 4.404, 6.5], ["Al", 2.427, 8.179, 6.5], ["Rh", 3.64, 0.629, 6.5], ["Rh", 5.528, 4.404, 6.5], ["Rh", 7.416, 8.179, 6.5], ["Rh", 0.944, 1.888, 6.5], ["Rh", 2.832, 5.663, 6.5], ["Rh", 4.719, 9.438, 6.5], ["Rh", 8.225, 3.146, 6.5], ["Rh", 0.135, 6.921, 6.5], ["Si", -0.782, 7.533, 23.165], ["Si", 5.656, 6.275, 23.165], ["Si", 2.117, 5.016, 23.165], ["Si", 8.555, 3.758, 23.165], ["Si", 5.016, 2.5, 23.165], ["Si", 1.477, 1.241, 23.165], ["Si", 6.297, 10.05, 23.165], ["Si", 2.758, 8.791, 23.165], ["Ni", -0.034, 5.456, 23.943], ["Ni", 6.404, 4.198, 23.943], ["Ni", 2.865, 2.939, 23.943], ["Ni", 9.303, 1.681, 23.943], ["Ni", 5.764, 0.423, 23.943], ["Ni", 0.607, 9.231, 23.943], ["Ni", 7.045, 7.973, 23.943], ["Ni", 3.505, 6.715, 23.943], ["Si", 7.793, 5.896, 24.721], ["Si", 4.253, 4.638, 24.721], ["Si", 0.714, 3.379, 24.721], ["Si", 7.152, 2.121, 24.721], ["Si", 3.613, 0.863, 24.721], ["Si", -1.544, 9.671, 24.721], ["Si", 4.894, 8.413, 24.721], ["Si", 1.354, 7.154, 24.721], ["Si", 0.6, 9.258, 26.275], ["Si", 7.038, 8.0, 26.275], ["Si", 3.499, 6.742, 26.275], ["Si", -0.041, 5.483, 26.275], ["Si", 6.398, 4.225, 26.275], ["Si", 2.858, 2.967, 26.275], ["Si", 9.297, 1.708, 26.275], ["Si", 5.757, 0.45, 26.275], ["Ni", 1.348, 7.182, 27.052], ["Ni", 7.786, 5.923, 27.052], ["Ni", 4.247, 4.665, 27.052], ["Ni", 0.707, 3.406, 27.052], ["Ni", 7.146, 2.148, 27.052], ["Ni", 3.606, 0.89, 27.052], ["Ni", -1.551, 9.698, 27.052], ["Ni", 4.887, 8.44, 27.052], ["Si", -0.803, 7.621, 27.83], ["Si", 5.635, 6.363, 27.83], ["Si", 2.096, 5.105, 27.83], ["Si", 8.534, 3.846, 27.83], ["Si", 4.995, 2.588, 27.83], ["Si", 1.455, 1.33, 27.83], ["Si", 7.893, 0.071, 27.83], ["Si", 2.736, 8.88, 27.83], ["Al", -0.405, 9.462, 14.883], ["Al", 3.326, 3.224, 14.77], ["Al", 5.164, 6.941, 14.869], ["Al", 8.567, 0.558, 14.811], ["Al", 0.591, 4.39, 14.878], ["Al", 2.409, 8.18, 14.896], ["Al", 5.918, 1.888, 14.891], ["Al", 7.842, 5.682, 15.12], ["Rh", 7.397, 8.171, 14.802], ["Rh", 0.937, 2.011, 15.071], ["Rh", 2.939, 5.712, 14.848], ["Rh", 4.649, 9.415, 14.917], ["Rh", 8.14, 3.038, 15.005], ["Rh", 0.22, 6.854, 15.014], ["Rh", 3.567, 0.601, 15.22], ["Rh", 5.58, 4.414, 14.838], ["Al", -1.178, 7.525, 12.845], ["Al", 2.276, 1.268, 12.921], ["Al", 4.2, 5.05, 12.757], ["Al", 6.042, 8.792, 12.768], ["Al", -0.406, 2.513, 12.891], ["Al", 1.481, 6.306, 12.84], ["Al", 4.951, -0.001, 12.87], ["Al", 6.909, 3.758, 12.837], ["Rh", 6.486, 6.273, 12.764], ["Rh", -0.007, 0.007, 12.774], ["Rh", 1.9, 3.793, 12.787], ["Rh", 3.779, 7.569, 12.754], ["Rh", 7.255, 1.232, 12.77], ["Rh", -0.816, 5.026, 12.856], ["Rh", 1.069, 8.832, 12.843], ["Rh", 4.58, 2.49, 12.78], ["Al", 7.828, 5.658, 10.698], ["Al", -0.264, 9.443, 10.695], ["Al", 3.23, 3.142, 10.686], ["Al", 5.135, 6.917, 10.685], ["Al", 8.628, 0.631, 10.683], ["Al", 0.529, 4.406, 10.708], ["Al", 2.42, 8.186, 10.695], ["Al", 5.93, 1.882, 10.679], ["Rh", 5.537, 4.392, 10.695], ["Rh", 7.427, 8.175, 10.699], ["Rh", 0.943, 1.892, 10.731], ["Rh", 2.823, 5.666, 10.7], ["Rh", 4.71, 9.44, 10.69], ["Rh", 8.233, 3.148, 10.725], ["Rh", 0.136, 6.925, 10.725], ["Rh", 3.629, 0.626, 10.73], ["Si", 6.54, 4.082, 16.922], ["Si", 2.802, 2.611, 17.037], ["Si", 9.395, 1.649, 16.967], ["Si", 5.721, 0.296, 16.997], ["Si", 0.719, 9.176, 17.043], ["Si", 7.102, 7.831, 17.059], ["Si", 3.481, 6.535, 16.994], ["Si", -0.088, 5.475, 17.055], ["Ni", 7.196, 2.004, 17.697], ["Ni", 3.667, 0.725, 17.935], ["Ni", -1.502, 9.579, 17.774], ["Ni", 4.902, 8.245, 17.682], ["Ni", 1.368, 7.091, 17.753], ["Ni", 7.795, 5.765, 17.891], ["Ni", 4.257, 4.436, 17.605], ["Ni", 0.728, 3.316, 17.746], ["Si", 5.067, 2.452, 18.459], ["Si", 1.467, 1.188, 18.551], ["Si", 6.304, 9.98, 18.416], ["Si", 2.794, 8.712, 18.516], ["Si", -0.786, 7.504, 18.529], ["Si", 5.633, 6.171, 18.431], ["Si", 2.129, 4.967, 18.434], ["Si", 8.563, 3.689, 18.497], ["Si", 7.814, 5.81, 20.129], ["Si", 4.273, 4.529, 19.954], ["Si", 0.739, 3.302, 20.05], ["Si", 7.189, 2.035, 20.01], ["Si", 3.639, 0.775, 20.148], ["Si", -1.528, 9.588, 20.065], ["Si", 4.911, 8.315, 20.008], ["Si", 1.374, 7.076, 20.054], ["Ni", 8.574, 3.71, 20.852], ["Ni", 5.045, 2.49, 20.826], ["Ni", 1.474, 1.227, 20.864], ["Ni", 6.294, 10.015, 20.802], ["Ni", 2.775, 8.749, 20.852], ["Ni", -0.768, 7.518, 20.866], ["Ni", 5.631, 6.239, 20.803], ["Ni", 2.138, 4.994, 20.804], ["Si", 6.417, 4.175, 21.613], ["Si", 2.881, 2.924, 21.609], ["Si", 9.299, 1.641, 21.62], ["Si", 5.78, 0.394, 21.608], ["Si", 0.618, 9.206, 21.624], ["Si", 7.037, 7.937, 21.601], ["Si", 3.513, 6.679, 21.624], ["Si", -0.018, 5.422, 21.61]]}, "run_times": ["r²SCAN relaxation of a bulk crystal, in our DFT code, 2 runs (2 to 3 atoms): 9 to 12 s each on 16 vCPUs (AMD EPYC, Intel Xeon).", "r²SCAN relaxation of the bulk crystals on their common plane lattice, in our DFT code (3 atoms): 161 s on 16 vCPUs (Intel Xeon).", "search for the stack's forms with the learned potentials PET-MAD-XS and PET-MAD, 2 runs (176 atoms): 1,105 to 1,281 s each on 16 vCPUs (AMD EPYC).", "r²SCAN relaxation of the stack, in our DFT code, 7 runs (173 to 176 atoms): 165 to 974 s each on 32 vCPUs (AMD EPYC, AMD EPYC 9755, Intel Xeon).", "r²SCAN single point of a strained bulk crystal, in our DFT code, 2 runs (2 to 3 atoms): 54 to 111 s each on 16 vCPUs (AMD EPYC, Intel Xeon).", "r²SCAN single point, in our DFT code (176 atoms): 60 s on one H100.", "r²SCAN relaxation of one of the parted halves, in our DFT code, 2 runs (80 to 96 atoms): 147 to 210 s each on 16 vCPUs (AMD EPYC, Intel Xeon).", "r²SCAN single point, in our DFT code, 2 runs (80 to 96 atoms): 529 to 602 s each on 16 vCPUs (AMD EPYC).", "PBEsol relaxation of a bulk crystal, in our DFT code, 2 runs (2 to 3 atoms): 8 to 10 s each on 16 vCPUs (AMD EPYC).", "PBEsol single point, in our DFT code, 2 runs (80 to 96 atoms): 417 to 930 s each on 16 vCPUs (AMD EPYC, Intel Xeon).", "RPBE relaxation of a bulk crystal, in our DFT code, 2 runs (2 to 3 atoms): 11 to 15 s each on 16 vCPUs (AMD EPYC).", "RPBE single point, in our DFT code, 2 runs (80 to 96 atoms): 471 to 510 s each on 16 vCPUs (AMD EPYC, Intel Xeon).", "PBEsol single point, in our DFT code (176 atoms): 37 s on one H100.", "RPBE single point, in our DFT code (176 atoms): 36 s on one H100.", "r²SCAN transmission in our DFT code (328 atoms): 134 s on one H100.", "PBEsol transmission in our DFT code (328 atoms): 107 s on one H100.", "LAK transmission in our DFT code (328 atoms): 186 s on one H100."]}